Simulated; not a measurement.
{"formula": "LiTl2CoF6", "space_group": "Immm", "property": "effective masses", "method": {"name": "r²SCAN+U without spin–orbit coupling or phonons, as the bare bands' conductivity masses, averaged over each edge's carriers at 300 K", "program": "The DFT code and BoltzTraP2 26.3.1"}, "notes": ["A carrier's mass is the harmonic mean over directions.", "The distance to the next band is the least at one k-point, among the states within 0.1 eV of the edge.", "The moments are held in their order, which a real crystal may have lost at 300 K. Another order, even of nearly the same energy, can halve or double a heavy mass.", "Values are capped at 50 mₑ. A heavier mass is only rough, and the interpolation's noise can make it far too light.", "These masses can depend strongly on the U, and with the same U two codes differed by a quarter in one of our tests. Real carriers in such a crystal may hop as small polarons, which are left out.", "The remaining notes are on the crystal's structure and ground state.", "In our tests on five chlorides and bromides, the gap in r²SCAN with a U was up to 1.5 eV too narrow. We have tested no fluoride, whose gap may be several eV too narrow.", "r²SCAN+U can choose the wrong magnetic order, or give one to a crystal that really has none.", "With a U, an order of the d orbitals can distort a crystal far more than it really does."], "caution": "Some of these results are doubtful; see the notes after them.", "values": {"electron_mass_mₑ": 29, "electron_masses_by_direction_mₑ": {"along a": 12, "along c": "over 50", "along b": "over 50"}, "electron_density_of_states_mass_mₑ": 16, "effective_density_of_conduction_states_at_300_K_per_cm3": 1.6e+21, "distance_to_the_next_conduction_band_of_its_spin_eV": 0.16, "hole_mass_mₑ": 2.1, "hole_masses_by_direction_mₑ": {"along a": 1.4, "along b": 1.8, "along c": 6.8}, "hole_density_of_states_mass_mₑ": 2.4, "effective_density_of_valence_states_at_300_K_per_cm3": 9.6e+19, "distance_to_the_next_valence_band_of_its_spin_eV": 0.01}, "structure": {"cell": {"a": 5.798, "b": 5.829, "c": 8.171}, "sites": [["Li", "2a", 0, 0, 0], ["Tl", "4j", 0.5, 0, 0.2508], ["Co", "2c", 0.5, 0.5, 0], ["F", "4i", 0, 0, 0.2586], ["F", "8n", 0.2692, 0.2629, 0]], "relaxed_in": "r²SCAN+U (U = 2.3 eV on Co)", "starting_structure": "a calculated one from the Open Quantum Materials Database"}, "ground_state": {"method": "r²SCAN+U", "program": "dft", "energy_above_hull_meV_per_atom": 47, "magnetic_order": "antiferromagnetic"}, "notes_on_the_results": {"notes": ["Electrons: 11.6 mₑ along a, 98 along c and 130 along b, with a harmonic mean of 28.8. Their density-of-states mass, with all bands and valleys, is 15.6 mₑ. At the edge's own wavevector, the next band of its spin lies 0.28 eV higher. Among the states within 0.1 eV of the edge, that vertical distance falls to about 0.16 eV.", "The gap of these bands, 0.99 eV, is well under HSE06's, 1.97, but HSE06 can overstate the gaps of such compounds, so either may be the nearer.", "The magnetic cell is twice as large as the crystal's primitive cell. That folds the bands, so the next band can be the same one, brought from another wavevector.", "The remaining notes are on the crystal's structure and ground state.", "The crystal's structure is within 0.1 Å of space group Fm-3m.", "The crystal's relaxation began in space group Fm-3m with 10 atoms in the primitive cell, and didn't keep that symmetry.", "Another structure of this formula, one from OQMD in space group R-3m, lies 7 meV per atom below the crystal."], "on_the_method": {"known_error": "We have no test on magnets or on bands as narrow as its electrons', whose masses depend strongly on the functional and the U, and whose real carriers often hop as small polarons."}}, "run_times": {"this_property": ["r²SCAN+U single point with band energies, 6 runs (20 atoms, 150 k-points, spin-polarised): from 21 s (bands at 14 k-points) to 77 s (bands at 320 k-points) on 16 vCPUs (Intel Xeon), summing to 4.9 min.", "BoltzTraP2, band interpolation and Boltzmann transport (20 atoms, 12 bands, 527 irreducible k-points): 18 s on 4 vCPUs (Intel Xeon).", "Together these used 80 vCPU-minutes."]}}